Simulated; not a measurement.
{"formula": "Tl2TcI2Cl4", "space_group": "C2/m", "property": "magnetic ground state among collinear orders", "method": {"name": "r²SCAN+rVV10", "program": "dft", "known_error": "On insulators without a U in our tests, it told rightly whether a magnet has a net moment or is an antiferromagnet in 124 of 135, missed measured ordered moments by 0.4 μB on average, and gave an order to 9 of 22 that really have none. Its competing phases and elements may have used any of our builds. Put on one zero, their energies agreed within 0.13 meV per atom in nine of ten, but about one magnetic run in fifty ended in another state."}, "notes": ["The moments are spins alone, and a site's is that within a sphere whose radius is about 0.4 of its atom's shortest bond. That holds only a third to three quarters of a 4d or 5d ion's spin.", "The values with spin–orbit coupling rest on a further run, with no atom moved and the spins started along c. All the others leave it out.", "Without a U, the gap in r²SCAN+rVV10 of a compound with moments on an open d shell can be several times too narrow."], "caution": "Some of these results are doubtful; see the notes after them.", "values": {"magnetic_order": "antiferromagnetic", "kind_of_order_is_decided_in_this_method": true, "net_moment_μB_per_formula_unit": 0.0, "site_moments_μB": {"Tc": [2.03, -2.03], "Cl": [0.05, -0.05]}, "with_spin_orbit": {"sizes_of_spin_moments_μB": {"Tc": 2.02}}, "without_it_on_the_same_k_points": {"sizes_of_spin_moments_μB": {"Tc": 2.03}}, "list_of_orders": [{"order": "the ground state's order (spins opposed in all of the Tc–Tc pairs at 7.07 Å, all at 7.19 Å and half at 7.30 Å)", "energy_meV_per_magnetic_atom": -11.7}, {"order": "spins opposed in none of the Tc–Tc pairs at 7.07 Å, none at 7.19 Å and all at 7.30 Å", "energy_meV_per_magnetic_atom": -11.1}, {"order": "spins opposed in none of the Tc–Tc pairs at 7.07 Å, all at 7.19 Å and all at 7.30 Å", "energy_meV_per_magnetic_atom": -9.2}, {"order": "spins opposed in all of the Tc–Tc pairs at 7.07 Å, none at 7.19 Å and half at 7.30 Å", "energy_meV_per_magnetic_atom": -9.2}, {"order": "parallel spins", "energy_meV_per_magnetic_atom": 0}]}, "structure": {"cell": {"a": 12.797, "b": 7.064, "c": 7.185, "beta": 124.39}, "sites": [["Tl", "4i", 0.2497, 0, 0.7949], ["Tc", "2a", 0, 0, 0], ["I", "4i", 0.2563, 0, 0.3109], ["Cl", "8j", 0.0228, 0.2352, 0.7925]], "relaxed_in": "r²SCAN+rVV10", "starting_structure": "a calculated one from the Alexandria database"}, "ground_state": {"method": "r²SCAN+rVV10", "program": "dft", "energy_above_hull_meV_per_atom": 6}, "notes_on_the_results": {"notes": ["By their coarse meshes of k-points, the list's energies can be several meV off.", "Spins are opposed in all of the Tc–Tc pairs at 7.06 Å and in all at 7.19 Å. The spins form alternating (1 1 −1) layers, 5.0 Å apart. With its spins parallel, the net moment is 3.00 μB per formula unit, which counts the spin outside the spheres too.", "This is the lowest state found from seven collinear starts. The list's distances and energies, per Tc, are from rougher runs with fewer k-points, on the structure relaxed from parallel spins. With the two compared states relaxed and with the full k-points, this state lies 11.8 meV per Tc below parallel spins. The list leaves out further states, from −7.3 up."]}}